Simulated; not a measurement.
{"material": "GaSe-type GaInSe₂ (Se–In–Ga–Se from the bottom) on SnSe₂, antiparallel", "series": ["One layer on SnSe₂, antiparallel, on a common lattice: the upper layer changes", "GaSe-type GaInSe₂ (Se–In–Ga–Se from the bottom) on one layer, antiparallel, on a common lattice: the lower layer changes"], "method": "Plane-wave PAW DFT in VASP, with static nuclei and a dipole correction, for a free-standing stack. It's relaxed in r²SCAN+rVV10 at 480 eV and 12×12 k-points, and again in each of rev-vdW-DF2, optB86b-vdW and LDA, on that method's own lattice. The layers are strained to one lattice, at which their tensions cancel, so there is no moiré. HSE06-D3(BJ) gives single points on the r²SCAN+rVV10 structures, at 350 eV and 9×9 k-points. Levels are generalised Kohn–Sham ones, on the mesh and the lines of symmetry, or for HSE06 on its mesh and at the main method's edges and valleys. Spin–orbit coupling is left out unless it's named, and starts with spin were tried in r²SCAN+rVV10. Each layer's type of structure is assumed, and it may never have been made in that form. The whole upper layer is shifted along the cell's long diagonal, and at each shift only its mean place in the plane is held. Each stacking keeps its symmetry, which in the hollows is threefold. Barriers and stresses are read from a Fourier series through those energies and slopes. Real bilayers switch by moving their walls, so the barrier gives no coercive field. The FFT grids are set by hand, so that compared runs share them, and VASP warns wherever one is under its accurate size.", "definitions": "In the eclipsed stacking the facing anions lie over each other, and the hollow ones are a third and two thirds of the cell's long diagonal from it. A stacking's letters are its planes' sites from the bottom, with capitals for the anions and a space between layers. Two layers are parallel if the sites run the same way from the first plane of each to its second. The binding energy is against the layers alone on the same lattice, per area of one interface, and a spacing is between the facing planes of atoms. The potential's step is the electrostatic potential in the vacuum above less that below, and so is positive where the dipole points up. An electron's vacuum level is that much higher below than above. The polarisation is the dipole per area, which is ε₀ times the step. The moved electrons are those that cross the middle of a gap as the layers are put together.", "known_errors": ["Against measurements, r²SCAN+rVV10's mean absolute error, as a share of their mean, is 16% for the steps of BN's and four dichalcogenides' parallel stacks of 2 to 6 layers (chiefly Wang et al., arXiv:2108.07659, and Cao et al., arXiv:2407.20303; 14 values, mostly too low; 18% in changes between like cases, with 13 of 16 the right way; mark met); 2.8% for a BN bilayer's steps up to 1.7 GPa (arXiv:2609.30491; 5 values, mostly too high; 13% in changes between like cases, with 10 of 10 the right way; mark met); 6% for the splittings at K between the layers of WSe₂ (2 values; 36% in changes between like cases, with 1 of 1 the right way; mark met); 7% for bilayers' shear modes (10 values, mostly too low; 29% in changes between like cases, with 4 of 4 the right way; mark met); 6% for their breathing modes (7 values, mostly too low; 48% in changes between like cases, with 5 of 5 the right way; mark met); 51% for a shear wall's width in WS₂ (Weston et al., arXiv:1911.12664, who don't define it; 1 value, too high; mark missed); 0.3% for hexagonal layers' lattice constants, against their bulk crystals' (11 values, mostly too high; 2.2% in changes between like cases, with 53 of 53 the right way; mark met); 1.6% for the distances between layers' middles, against their bulk crystals' (13 values, mostly too high; 3.4% in changes between like cases, with 67 of 67 the right way; mark met). The marks are our own, and were set beforehand.", "Barriers and binding energies weren't checked against measurements. In an early sample of these bilayers, the bridge's energy differs from the RPA's by 6% (40 cases, and 30% at worst) in r²SCAN+rVV10, and by 77% (40 cases, mostly above, and 124% at worst) in HSE06-D3(BJ). Neither the RPA nor HSE06-D3(BJ) has its own spacings, on which that energy depends steeply.", "The LDA has no long-range dispersion. Its binding energies in an early sample of bilayers differ from r²SCAN+rVV10's by 34% (144 cases, mostly below, and 50% at worst).", "In an early sample, Quantum ESPRESSO differs from VASP by 7% (47 cases, mostly below, and at worst −9.9 against +1.9 mV) in the step, and 11% (56 cases, mostly below, and 18% at worst) in the bridge's energy. Each such percentage is the sum of the differences' sizes over the sum of the values'. A later case can differ by more than the sample's worst.", "A Janus layer's own step differs between the codes through Quantum ESPRESSO's potentials, which were made for PBE. In one MoSSe layer its step is 11% under VASP's with PseudoDojo's and 5% over with SG15's, while harder potentials move VASP's by under 2%.", "Band edges and gaps weren't checked against measurements. These methods' gaps, HSE06's included, are usually under a free layer's quasiparticle gap."], "layers_from_the_bottom": [{"layer": "SnSe₂", "structure": "octahedral (T)", "r²SCAN+rVV10": {"own_lattice_constant_A": 3.816, "strain_percent": 0.74, "size_of_its_own_step_V": 0.0}}, {"layer": "GaSe-type GaInSe₂ (Se–In–Ga–Se from the bottom)", "structure": "of GaSe's type", "r²SCAN+rVV10": {"own_lattice_constant_A": 3.873, "strain_percent": -0.74, "size_of_its_own_step_V": 0.282}}], "symmetry": "The two hollow stackings aren't related by symmetry, so they can differ in energy, and their dipoles needn't be opposite.", "lattice_constant_A": {"r²SCAN+rVV10": 3.844, "rev-vdW-DF2": 3.871, "optB86b-vdW": 3.862, "LDA": 3.797}, "binding_energy_in_the_lower_hollow_meV_per_A2": {"r²SCAN+rVV10": 15.55, "LDA": 11.26}, "stackings": {"first hollow": {"sites": "AbC AccA", "spacing_A": {"r²SCAN+rVV10": 3.165, "rev-vdW-DF2": 3.033, "optB86b-vdW": 3.038, "LDA": 2.889}, "potential's_step_mV": {"r²SCAN+rVV10": 332.5, "rev-vdW-DF2": 323.3, "optB86b-vdW": 325.8, "LDA": 358.1, "HSE06-D3(BJ)": 324.3}, "upward_force_left_on_the_upper_layer_eV_per_A_per_cell": {"HSE06-D3(BJ)": -0.102}, "electrons_moved_up_1e12_per_cm2": {"r²SCAN+rVV10": [-1.8]}, "shear_mode_of_rigid_layers_per_cm": {"r²SCAN+rVV10": 13.8, "optB86b-vdW": 14.5, "LDA": 15.9}, "breathing_mode_of_rigid_layers_per_cm": {"r²SCAN+rVV10": 25.1, "rev-vdW-DF2": 25.7, "optB86b-vdW": 25.8, "LDA": 27.8}, "gap_eV": {"r²SCAN+rVV10": 0.966, "rev-vdW-DF2": 0.621, "rev-vdW-DF2 with spin–orbit coupling": 0.598, "optB86b-vdW": 0.654, "LDA": 0.608, "HSE06": 1.361}, "valence_and_conduction_edges_against_the_vacuum_above_eV": {"r²SCAN+rVV10": [-5.917, -4.951], "rev-vdW-DF2": [-5.805, -5.185], "rev-vdW-DF2 with spin–orbit coupling": [-5.769, -5.171], "optB86b-vdW": [-5.771, -5.117], "LDA": [-5.719, -5.111], "HSE06": [-6.152, -4.791]}, "their_places": {"r²SCAN+rVV10": ["0.25 of the way from Γ to K, with 23% and 77% on the layers from the bottom", "M, with 97% and 3% on the layers from the bottom"], "rev-vdW-DF2 with spin–orbit coupling": ["0.25 of the way from Γ to K, with 31% and 69% on the layers from the bottom", "M, with 95% and 5% on the layers from the bottom"], "HSE06": ["0.25 of the way from Γ to K, with 24% and 76% on the layers from the bottom", "M, with 97% and 3% on the layers from the bottom"]}}, "second hollow": {"sites": "AbC BaaB", "energy_over_the_first_hollow_meV_per_cell": {"r²SCAN+rVV10": 8.64, "LDA": 16.28, "HSE06-D3(BJ)": 10.08}, "spacing_A": {"r²SCAN+rVV10": 3.194, "rev-vdW-DF2": 3.064, "optB86b-vdW": 3.072, "LDA": 2.928}, "potential's_step_mV": {"r²SCAN+rVV10": 286.5, "rev-vdW-DF2": 247.8, "optB86b-vdW": 253.5, "LDA": 268.3, "HSE06-D3(BJ)": 283.8}, "upward_force_left_on_the_upper_layer_eV_per_A_per_cell": {"HSE06-D3(BJ)": -0.097}, "electrons_moved_up_1e12_per_cm2": {"r²SCAN+rVV10": [-0.29]}, "shear_mode_of_rigid_layers_per_cm": {"r²SCAN+rVV10": 12.5, "optB86b-vdW": 13.1, "LDA": 13.9}, "breathing_mode_of_rigid_layers_per_cm": {"r²SCAN+rVV10": 24.1, "rev-vdW-DF2": 24.4, "optB86b-vdW": 24.4, "LDA": 25.2}, "gap_eV": {"r²SCAN+rVV10": 0.902, "rev-vdW-DF2": 0.532, "rev-vdW-DF2 with spin–orbit coupling": 0.508, "optB86b-vdW": 0.571, "LDA": 0.504, "HSE06": 1.311}, "valence_and_conduction_edges_against_the_vacuum_above_eV": {"r²SCAN+rVV10": [-5.936, -5.034], "rev-vdW-DF2": [-5.837, -5.305], "rev-vdW-DF2 with spin–orbit coupling": [-5.798, -5.291], "optB86b-vdW": [-5.804, -5.233], "LDA": [-5.763, -5.259], "HSE06": [-6.172, -4.862]}, "their_places": {"r²SCAN+rVV10": ["0.25 of the way from Γ to K, with 20% and 80% on the layers from the bottom", "M, with 98% and 2% on the layers from the bottom"], "rev-vdW-DF2 with spin–orbit coupling": ["0.25 of the way from Γ to K, with 26% and 74% on the layers from the bottom", "M, with 97% and 3% on the layers from the bottom"], "HSE06": ["0.25 of the way from Γ to K, with 21% and 79% on the layers from the bottom", "M, with 98% and 2% on the layers from the bottom"]}}, "bridge": {"sites": "midway between the hollows", "energy_over_the_first_hollow_meV_per_cell": {"r²SCAN+rVV10": 19.27, "LDA": 25.22, "HSE06-D3(BJ)": 29.44}, "spacing_A": {"r²SCAN+rVV10": 3.298, "LDA": 3.046}, "potential's_step_mV": {"r²SCAN+rVV10": 303.0, "LDA": 307.5, "HSE06-D3(BJ)": 297.7}, "upward_force_left_on_the_upper_layer_eV_per_A_per_cell": {"HSE06-D3(BJ)": -0.097}}, "eclipsed": {"sites": "AbC CbbC", "energy_over_the_first_hollow_meV_per_cell": {"r²SCAN+rVV10": 77.21, "LDA": 79.08, "HSE06-D3(BJ)": 125.65}, "spacing_A": {"r²SCAN+rVV10": 3.855, "rev-vdW-DF2": 3.746, "optB86b-vdW": 3.743, "LDA": 3.671}, "potential's_step_mV": {"r²SCAN+rVV10": 278.7, "rev-vdW-DF2": 250.7, "optB86b-vdW": 254.9, "LDA": 270.3, "HSE06-D3(BJ)": 276.8}, "upward_force_left_on_the_upper_layer_eV_per_A_per_cell": {"HSE06-D3(BJ)": -0.082}}}, "sliding_between_the_hollows": {"change_in_the_step_from_the_first_to_the_second_mV": {"r²SCAN+rVV10": -46.0, "rev-vdW-DF2": -75.5, "optB86b-vdW": -72.3, "LDA": -89.8, "HSE06-D3(BJ)": -40.5}, "half_the_change_in_polarisation_pC_per_m": {"r²SCAN+rVV10": 0.204, "rev-vdW-DF2": 0.334, "optB86b-vdW": 0.32, "LDA": 0.397, "HSE06-D3(BJ)": 0.179}, "methods_agree_on_that_change's_sign": "yes", "methods_agree_on_the_lower_hollow": "yes", "barrier_from_the_lower_hollow_meV_per_cell": {"r²SCAN+rVV10": 19.73, "LDA": 26.68}, "barrier_from_the_lower_hollow_meV_per_A2": {"r²SCAN+rVV10": 1.542, "LDA": 2.137}, "barrier_from_the_higher_hollow_meV_per_cell": {"r²SCAN+rVV10": 11.09, "LDA": 10.4}, "largest_shear_stress_out_of_the_lower_hollow_MPa": {"r²SCAN+rVV10": 306.0, "LDA": 411.0}}, "r²SCAN+rVV10_along_the_long_diagonal": {"shift_from_the_eclipsed_stacking_A": [0.0, 1.11, 2.219, 2.774, 3.329, 3.884, 4.439, 5.548], "energy_meV_per_cell": [77.21, 49.08, 0.0, 9.72, 19.27, 15.91, 8.64, 51.15], "spacing_A": [3.855, 3.562, 3.165, 3.231, 3.298, 3.26, 3.194, 3.58], "potential's_step_mV": [278.7, 293.3, 332.5, 321.4, 303.0, 290.1, 286.5, 284.0]}, "r²SCAN+rVV10_structure_in_the_first_hollow": {"cell_A": [[3.329, -1.922, 0.0], [3.329, 1.922, 0.0], [0.0, 0.0, 26.0]], "fractional_positions": {"Se": "0.0000 0.0000 0.2800; 0.6667 0.6667 0.4009; 0.0000 0.0000 0.5226; 0.0000 0.0000 0.7191", "Sn": "0.3333 0.3333 0.3404", "In": "0.6667 0.6667 0.5752", "Ga": "0.6667 0.6667 0.6757"}}, "run_times": ["r²SCAN+rVV10 relaxation in VASP, 10 runs (3 to 4 atoms): 83 to 570 s each on 8 vCPUs (AMD EPYC, Intel Xeon).", "r²SCAN+rVV10 relaxation in VASP, 10 runs (4 to 7 atoms): 434 to 1,033 s each on 16 vCPUs (AMD EPYC, Intel Xeon).", "r²SCAN+rVV10 single point and bands in VASP, 2 runs (7 atoms): 326 to 405 s each on 32 vCPUs (AMD EPYC).", "r²SCAN+rVV10 single points in VASP, 2 runs (7 atoms): 851 to 954 s each on 16 vCPUs (AMD EPYC).", "rev-vdW-DF2 relaxation in VASP, 13 runs (3 to 7 atoms): 34 to 333 s each on 8 vCPUs (AMD EPYC, Intel Xeon).", "rev-vdW-DF2 relaxation in VASP, 5 runs (7 atoms): 320 to 995 s each on 16 vCPUs (AMD EPYC, Intel Xeon).", "rev-vdW-DF2 single point and bands in VASP, 2 runs (7 atoms): 158 to 239 s each on 16 vCPUs (AMD EPYC).", "rev-vdW-DF2 single point and bands with spin–orbit coupling in VASP, 2 runs (7 atoms): 910 to 1,003 s each on 32 vCPUs (AMD EPYC).", "rev-vdW-DF2 single points in VASP, 2 runs (7 atoms): 608 to 619 s each on 8 vCPUs (AMD EPYC, Intel Xeon).", "optB86b-vdW relaxation in VASP, 13 runs (3 to 7 atoms): 55 to 566 s each on 8 vCPUs (AMD EPYC, Intel Xeon).", "optB86b-vdW relaxation in VASP, 5 runs (7 atoms): 262 to 383 s each on 16 vCPUs (AMD EPYC, Intel Xeon).", "optB86b-vdW single point and bands in VASP, 2 runs (7 atoms): 128 to 163 s each on 16 vCPUs (AMD EPYC).", "optB86b-vdW single points in VASP, 2 runs (7 atoms): 472 to 617 s each on 8 vCPUs (AMD EPYC, Intel Xeon).", "LDA relaxation in VASP, 13 runs (3 to 7 atoms): 24 to 1,113 s each on 8 vCPUs (AMD EPYC, Intel Xeon).", "LDA relaxation in VASP, 5 runs (7 atoms): 389 to 868 s each on 16 vCPUs (AMD EPYC).", "LDA single point and bands in VASP, 2 runs (7 atoms): 144 to 180 s each on 16 vCPUs (AMD EPYC, Intel Xeon).", "LDA single points in VASP, 2 runs (7 atoms): 484 to 504 s each on 8 vCPUs (AMD EPYC, Intel Xeon).", "HSE06-D3(BJ) single point in VASP, 4 runs (7 atoms): 1,261 to 2,001 s each on 32 vCPUs (AMD EPYC).", "r²SCAN+rVV10 single points with spin in VASP, 2 runs (7 atoms): 667 to 849 s each on 16 vCPUs (AMD EPYC).", "r²SCAN+rVV10 single points of the layers, together and alone, in VASP, 2 runs (7 atoms): 344 to 355 s each on 16 vCPUs (AMD EPYC).", "r²SCAN+rVV10 relaxation in VASP (7 atoms): 587 s on 32 vCPUs (AMD EPYC)."]}